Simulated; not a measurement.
{"defect": "a vacancy of O", "place": "3.7 Å from the electrode's outer plane at interface 1, in the amorphous Al₂O₃", "stack": "amorphous Al₂O₃ between Mo(110) electrodes", "series": ["A vacancy of O, in a stack of amorphous Al₂O₃ between Mo(110) electrodes, by its depth"], "model": "The clean cell has 245 atoms and an area of 112 Å², with sides of 10.3 and 10.9 Å. It repeats the electrode and the oxide with no vacuum, so it's a shorted capacitor with two interfaces, whose outer planes of metal are 18.4 Å apart. The electrode is 5 atomic planes of bcc Mo(110). It has r²SCAN's lattice. The oxide has its exact formula, with no further oxygen for the electrode. So thin a glass lies partly in layers along the electrodes. The learned potential PET-MAD melted the oxide and cooled it over 19 ps to its bulk's density, with springs that kept the electrode whole and the layers from mixing. r²SCAN took the lowest of 3 such stacks, moved oxygen between its faces and its middle to let out a frozen charge, tried 56 local disturbances on it (none of the last round lowered it by over 0.06 eV), and relaxed its atoms and period. It is one model, and a real interface has many structures. A barrier comes from a straight line through the oxide's inner potentials, extended towards the metal, though in a glass they can bend. ", "method": "Plane-wave PAW DFT, with waves that fade out about a cutoff of 510 eV and end at 561, a shifted 2×2×1 k-mesh and 0.2 eV of Gaussian smearing, extrapolated to none. The meta-GGA r²SCAN and the screened hybrid HSE06 each relaxed all the atoms, and the meta-GGA LAK is a single point on r²SCAN's structures. Each functional's last run had a search for lower electronic states, and a free spin unless a note says otherwise. A hybrid gives the oxide the widest gap of these, and is the least suited to the metal. The learned potential PET-MAD relaxed 17 starts at this site. r²SCAN relaxed 4 of the resulting forms and the unrelaxed site, and then the lowest with its ions moved as for a higher and a lower charge. HSE06 began from r²SCAN's lowest, from any near rival of another charge, from the unrelaxed site, and with those moves if a level lay near the Fermi level. Before r²SCAN's lowest form was chosen, another learned potential relaxed 64 distortions of the best so far, which gave no new form to try. The lattice is the clean stack's. Every formation energy includes r²SCAN's step to a 4×4×1 mesh, which is +0.00 eV. The oxide's band edges are its bulk's in the same functional, lined up by the potential at its inner atoms. A glass's lie in the tails of its bands. The cell is neutral, so any charge on the defect comes from the electrodes, whose Fermi level sets it. Every value is for this cell's 8.9 × 10¹³ defects per cm², with no correction to a lone defect. Inside the oxide that density favours smaller charges, lowers a positive defect's levels and raises a negative one's. No value has vibrations or temperature.", "known_errors": "Against 10 measured barriers for electrons, in stacks with stoichiometric interfaces, HSE06 was 1.34 eV off on average (42% of their size), mostly too low. That failed our check, as it did no better between like cases than predicting no change. Against 8 measured barriers for electrons, in stacks with oxidised interfaces, HSE06 was 0.80 eV off on average (25% of their size), mostly too low. That failed our check, as it did no better between like cases than predicting no change. A defect's shift of the barrier had the measured sign in 9 of 9 cases in HSE06, as a median over sites, though 7 of those medians were under 0.1 eV. No formation energy or size of a shift was checked. Where this model's barriers differ from a real gate's, a defect inside the oxide can take another charge there, and its energy differs by about its charge times that. In r²SCAN, doubling the cell's area (at one k-point) lowered the formation energies of charged defects inside the oxide by 0.07 to 0.21 eV in HfO₂ (four cases, averaging 3.5% of their mean size) and by 0.4 to 0.5 eV in SiO₂ (three, 23%). It moved two in amorphous Al₂O₃ by −0.1 and +0.7 eV, the second of which had rebuilt the small cell's glass, and two at an interface by up to 0.06 eV. A harder search, from other random starts, agreed within 0.02 eV in 22 of 23 sampled cases, and lowered one O vacancy in a glass by 1.4 eV (23%). Both used only PET-MAD. Further starts from another learned potential lowered 5 of 50 cases by over 0.1 eV, by a median of 0.4 eV (19%) and up to 4.8, and the method says whether this case had those. No search annealed, so a lower form can still be missed, above all in a glass.", "notes": ["In HSE06 and r²SCAN the bonding also changed over 5 Å from the defect (Al81–O178), which is particular to this model, and the bands' shifts include that dipole.", "The barrier's shift is this form's, and not the defect's in general. In r²SCAN another form, in which no atom has left its site, is 0.01 eV higher, and at this cell's density shifts it by −0.36 eV instead of −0.76."], "conventions": "A formation energy exchanges atoms with O₂ molecules. Edges and peaks count from the Fermi level, and the near atoms' places from the defect, with z rising through the oxide from interface 1 to 2. The barrier runs from the Fermi level to the oxide's conduction edge, and HSE06's is for its own relaxed stack. The bands' shift fades towards a far electrode because the two are shorted. The barrier's shift follows that of the bands back to the nearer interface, and a positive one raises the electrode's effective work function. A peak is one in the density of Kohn–Sham states on the oxide's atoms near the defect, between −5 and +2.8 eV, and isn't a charge transition level. An orbital of both spins that lay wholly on those atoms would count as two states. The energy of moving this site's O atom elsewhere is the vacancy's formation energy plus that of the O in its new place, in a separate cell with r²SCAN's structure, so the two don't interact. A negative scavenging energy means that the electrode's interior would take it. An O that is added at the interface often takes another's site and pushes that one along it or into the oxide, so its energy depends on this model's structure.", "the_site_in_the_clean_stack_in_r²SCAN": [{"atom": "O115", "bonds_angstrom": ["Al 1.77", "Al 1.81", "Al 1.88"], "bader_charge": -1.72}], "formation_energy_eV": {"HSE06": 6.52, "LAK": 6.83, "r²SCAN": 6.83}, "scavenging_energies_eV": {"between the electrode's inner atoms": {"HSE06": 6.11, "LAK": 6.16, "r²SCAN": 6.08}}, "moving_its_O_to_the_nearer_interface_eV": {"HSE06": 2.37, "LAK": 2.44, "r²SCAN": 2.32}, "electron_barrier_of_the_clean_interface_eV": {"HSE06": 1.84, "LAK": 1.63, "r²SCAN": 1.53}, "agreement_of_the_functionals": {"formation_energy": "the same sign in all, with a spread of 0.31 eV, or 5% of its mean size", "shift_of_the_barrier": "the same sign in all, with a spread of 0.07 eV, or 9% of its mean size"}, "relaxed_structure": {"HSE06": {"bonds_angstrom": {"Al180": {"O103": 1.73, "O84": 1.76, "O189": 1.8, "O133": 1.81}, "Al238": {"O201": 1.77, "O169": 1.79, "O196": 1.79, "O130": 1.82}, "Al153": {"O83": 1.72, "O96": 1.76, "O189": 1.79, "O210": 1.84}}, "distances_across_the_vacancy_angstrom": {"Al180–Al153": {"now": 3.37, "clean": 2.66}, "Al238–Al153": {"now": 3.96, "clean": 3.29}, "Al180–Al238": {"now": 4.69, "clean": 3.38}}, "new_bonds_between_host_atoms_angstrom": {"Al116–O178": 1.96, "O133–Al180": 1.81}, "broken_bonds_angstrom": {"Mo68–O133": 3.13, "Al81–O178": 2.64}, "largest_move_of_a_host_atom_angstrom": {"within 5 Å": 1.08, "beyond": 0.57}, "near_atoms_angstrom": {"Al238": [-1.98, -0.59, -0.46], "Al153": [0.8, 0.86, 1.94], "O189": [2.25, 0.54, 0.93], "O210": [-0.66, 1.93, 1.63], "O130": [-2.12, -0.92, 1.33], "O169": [-1.45, -0.57, -2.17], "O83": [0.15, -0.55, 2.68], "Al180": [2.64, 0.15, -0.79], "O84": [1.77, 0.48, -2.28], "O196": [-2.78, 0.99, -0.32], "O110": [0.24, -2.59, -1.51], "O103": [2.64, -1.58, -0.62], "Al118": [-2.23, 2.23, 0.79], "Al203": [-1.66, -0.45, 3.05], "Al125": [1.62, -3.18, -0.57], "Mo74": [0.0, 0.03, -3.63], "O201": [-3.5, -1.47, -0.7], "O96": [1.48, 2.16, 2.92], "O133": [4.2, 1.05, -0.85]}}, "r²SCAN": {"bonds_angstrom": {"Al180": {"O103": 1.73, "O84": 1.75, "O189": 1.8, "O133": 1.81}, "Al238": {"O201": 1.78, "O169": 1.78, "O196": 1.79, "O130": 1.83}, "Al153": {"O83": 1.72, "O96": 1.76, "O189": 1.79, "O210": 1.84}}, "distances_across_the_vacancy_angstrom": {"Al180–Al153": {"now": 3.35, "clean": 2.66}, "Al238–Al153": {"now": 3.92, "clean": 3.28}, "Al180–Al238": {"now": 4.66, "clean": 3.37}}, "new_bonds_between_host_atoms_angstrom": {"Al116–O178": 1.96, "O133–Al180": 1.81}, "broken_bonds_angstrom": {"Mo68–O133": 3.12, "Al81–O178": 2.65}, "largest_move_of_a_host_atom_angstrom": {"within 5 Å": 1.06, "beyond": 0.57}}}, "other_minima_without_the_electronic_search": {"HSE06": [{"eV_higher": 0.06}, {"eV_higher": 0.15}, {"eV_higher": 0.27, "spin_in_the_oxide_muB": 0.9}], "r²SCAN": [{"eV_higher": 0.05}, {"eV_higher": 0.14, "spin_in_the_oxide_muB": 0.8}]}, "electrons": {"HSE06": {"oxide_edges_nearest_the_defect_in_the_clean_stack_eV": {"valence": -3.61, "conduction": 1.83}, "those_edges_as_the_layer_of_defects_shifts_them_eV": {"valence": -3.87, "conduction": 1.57}, "peaks_that_it_adds_in_that_gap": [{"eV": 1.31, "state": "empty", "states_on_the_near_atoms": 1.0, "mostly_on": ["Al238", "Al153"]}], "bader_charges": {"Al180": 2.56, "Al238": 2.54, "Al153": 2.56}, "their_changes_from_the_clean_stack": {"Al180": -0.01, "Al238": -0.04, "Al153": -0.02}, "spin_on_the_near_atoms_muB": 0.0, "shift_of_the_oxide's_bands_eV_by_distance_from_that_interface": {"4 Å": -0.28, "8 Å": -0.53, "10 Å": -0.38, "12 Å": -0.24, "15 Å": -0.08}}, "LAK": {"oxide_edges_nearest_the_defect_in_the_clean_stack_eV": {"valence": -2.88, "conduction": 1.61}, "those_edges_as_the_layer_of_defects_shifts_them_eV": {"valence": -3.13, "conduction": 1.35}, "peaks_that_it_adds_in_that_gap": [{"eV": 0.93, "state": "empty", "states_on_the_near_atoms": 1.1, "mostly_on": ["Al238", "Al153"]}], "bader_electrons_gained_by_the_electrode": 0.88, "bader_charges": {"Al180": 2.58, "Al238": 2.55, "Al153": 2.58}, "their_changes_from_the_clean_stack": {"Al180": -0.01, "Al238": -0.05, "Al153": -0.02}, "spin_on_the_near_atoms_muB": 0.0, "shift_of_the_oxide's_bands_eV_by_distance_from_that_interface": {"5 Å": -0.27, "8 Å": -0.5, "10 Å": -0.35, "12 Å": -0.21, "15 Å": -0.08}}, "r²SCAN": {"oxide_edges_nearest_the_defect_in_the_clean_stack_eV": {"valence": -2.86, "conduction": 1.51}, "those_edges_as_the_layer_of_defects_shifts_them_eV": {"valence": -3.11, "conduction": 1.27}, "peaks_that_it_adds_in_that_gap": [{"eV": 0.97, "state": "empty", "states_on_the_near_atoms": 1.1, "mostly_on": ["Al238", "Al153"]}], "bader_electrons_gained_by_the_electrode": 0.84, "bader_charges": {"Al180": 2.57, "Al238": 2.54, "Al153": 2.57}, "their_changes_from_the_clean_stack": {"Al180": -0.01, "Al238": -0.05, "Al153": -0.02}, "spin_on_the_near_atoms_muB": 0.0, "shift_of_the_oxide's_bands_eV_by_distance_from_that_interface": {"5 Å": -0.26, "8 Å": -0.49, "10 Å": -0.35, "12 Å": -0.21, "15 Å": -0.07}}}, "run_times": ["search of the defect's forms with the learned potential PET-MAD, 3 runs (244 to 246 atoms): 175 to 590 s each on 16 vCPUs (AMD EPYC).", "relaxation with r²SCAN, 21 runs (244 to 246 atoms): 64 to 817 s each on 16 vCPUs (AMD EPYC, Intel Xeon).", "single point with r²SCAN, 10 runs (244 to 246 atoms): 315 to 1,343 s each on 16 vCPUs (AMD EPYC, Intel Xeon).", "relaxations with a learned potential, and not DFT, 3 runs (244 to 246 atoms): 9 to 15 s each on one shared H100.", "single point with HSE06, 6 runs (244 to 246 atoms): 130 to 169 s each on one H200.", "relaxation with HSE06, 6 runs (244 to 245 atoms): 24 to 49 s each on one H200.", "relaxation with HSE06 (244 atoms): 55 s on one H100.", "single point with HSE06 (244 atoms): 151 s on one H100.", "single point with LAK, 6 runs (244 to 246 atoms): 856 to 1,866 s each on 16 vCPUs (AMD EPYC).", "survey of an interstitial's places with the learned potential PET-MAD, 2 runs (246 atoms): 113 to 163 s each on 16 vCPUs (AMD EPYC).", "single point with PBEsol, 3 runs (245 to 246 atoms): 399 to 832 s each on 16 vCPUs (AMD EPYC, Intel Xeon)."]}